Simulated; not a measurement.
{"material": "amorphous SiO₂/largely crystalline HfO₂ with an oxide layer of 50% In and 50% Mo", "family": "dipole layers between amorphous silica and largely crystalline hafnia", "design": {"dopant": "Mo", "codopant": "In", "share": 50}, "added_cations_1e14_per_cm2": {"In": 3.63, "Mo": 3.63}, "method": "Learned potentials made this structure. NEP89 quenched the two films, and PET-MAD relaxed them, and then, with every mass set to 25 u, melted the middle of the stack at 5000 K, held it at 3200 K for 4.5 ps, cooled it to 1400 K in 9 ps and then to 100 K, and relaxed it. r²SCAN at 500 eV (PAW, Γ point, dipole correction) then relaxed it for up to 12 steps, towards 0.12 eV/Å. Atoms tagged 0 stayed where the potentials put them, and those tagged 2 moved as one body. The undoped stacks' and crystalline oxides' values were calculated beforehand in the DFT code, with the same PAW files. A threshold shift is the vacuum step of a blank, which is the same stack with a layer of HfO₂, less this stack's.", "check_against_measurements": "This method missed its check: for six elements, differences between mean shifts were 0.32 V off, where 0.25 was allowed and predicting no change gives 0.44. That supports a large change's direction, and not its size. The other quantities are unchecked. No measured shift was compared for In. No measured shift was compared for Mo.", "limits": "There is no silicon channel, gate metal or fixed charge, and the layer was put at the interface by hand. The potentials have no explicit long-range electrostatics. PET-MAD's energies favour large dipoles more than r²SCAN's do, so it probably exaggerates differences between layers. The slab's free faces can set its gap. The melt's height is fixed by an assumed volume for each oxide, which the added thickness mostly repeats.", "note": "This is one small glass. Its step scatters from glass to glass by 0.6 to 1.2 V, depending on the layer, so only the mean of many is a prediction. A state's shares are as the DFT code divides it among the atoms, and another division would give other shares.", "zero_of_the_shifts": "The blank only adds HfO₂ to HfO₂, which should shift nothing, yet its vacuum step lies 0.26 ± 0.05 V from that of the stack with no layer, for an unknown cause. So the zero of these shifts is unsure by about that much, and those from the blank were mostly more negative than the measured ones. This layer's mean shift is negative from the blank and positive from the stack with no layer, so the calculation doesn't show which way it moves a threshold.", "threshold_shift_of_all_cells_V": {"mean": -0.236, "standard_error": 0.079, "cells": 126, "mean_from_the_stack_with_no_layer": 0.022}, "r2SCAN": {"vacuum_step_hafnia_less_silica_eV": -1.168, "slab_gap_eV": 2.888, "highest_filled_state_shares": {"O": 0.95, "Si": 0.0, "Hf": 0.04, "In": 0.0, "Mo": 0.0}, "lowest_empty_state_shares": {"O": 0.37, "Si": 0.0, "Hf": 0.04, "In": 0.06, "Mo": 0.53}, "threshold_shift_V": -0.26, "largest_force_left_eV_per_angstrom": 0.051, "dopants": {"In": {"effective_coordination_number": 5.03, "oxygen_bond_angstrom": 2.133, "share_of_its_oxygens_on_Si": 0.1, "share_of_its_oxygens_on_Hf": 0.67}, "Mo": {"effective_coordination_number": 4.0, "oxygen_bond_angstrom": 1.785, "share_of_its_oxygens_on_Si": 0.0, "share_of_its_oxygens_on_Hf": 0.56}}, "Si_O_Si_bridges": 47, "oxygens_on_one_Si": 3, "O_O_bonds": 0}, "structure_from_the_learned_potentials": {"cell_angstrom": [10.5, 10.5, 30.0], "elements": "O Si Si Si O O O Si O O O Si Si O Si O Si Si Si O Si O O Si O O O Si Si O O O O O Si O O Si O O Si O O O O Si O O Si O O O O Si O Si O O O Si Si O O Si O O O O O O O O O O O O O O O Hf O O O Hf O O O Hf O O Hf O Hf O O O O Hf O O O Hf O O Hf O O Hf Hf Hf O O O Hf O Hf O O O O O Hf Hf Hf Hf O O O Hf Hf O O Hf O O O Hf Hf Hf O Hf O O O In O Mo O O O O O Mo In O O In O Mo O O In O Mo O O O O O O", "tags": "00111100000110111001000110100110001110100111110011010100111110001101111012212111111212121221211121122221122121122121221212122111122212221121222111111111111111111111111111", "positions_angstrom": [[3.377, 3.662, 5.925], [4.443, 4.417, 6.909], [7.118, 6.53, 9.061], [3.809, 1.234, 12.238], [7.369, 6.924, 12.202], [1.182, 6.476, 11.789], [4.053, 10.207, 8.374], [3.452, 9.07, 7.371], [10.32, 10.194, 5.738], [0.429, 7.787, 7.022], [9.6, 4.135, 7.236], [4.488, 8.754, 12.332], [4.9, 10.368, 9.78], [0.727, 4.237, 5.281], [4.445, 4.026, 12.859], [4.241, 1.043, 10.682], [0.617, 7.927, 11.319], [1.226, 7.245, 8.37], [0.24, 4.218, 8.355], [3.025, 4.876, 12.7], [5.361, 7.169, 6.853], [0.87, 9.965, 8.193], [9.397, 2.346, 5.248], [8.149, 8.1, 11.352], [0.744, 1.266, 10.036], [4.699, 8.564, 6.466], [8.222, 1.87, 10.833], [9.644, 3.925, 5.649], [10.428, 0.563, 8.868], [3.509, 7.469, 12.258], [9.077, 10.375, 9.427], [4.219, 6.012, 6.786], [7.773, 5.666, 7.881], [6.551, 6.678, 5.861], [1.311, 2.322, 11.119], [4.614, 3.728, 11.134], [9.856, 3.804, 9.664], [0.819, 9.331, 6.693], [4.515, 2.383, 13.156], [2.749, 7.837, 8.208], [1.814, 3.294, 6.128], [8.096, 7.578, 9.808], [2.237, 1.608, 12.221], [4.043, 10.251, 12.936], [5.814, 5.103, 12.77], [2.747, 6.138, 11.735], [6.019, 4.172, 6.516], [0.948, 5.666, 8.466], [7.831, 0.354, 10.333], [6.44, 0.326, 9.492], [9.992, 1.498, 7.615], [1.356, 9.181, 11.997], [1.41, 1.772, 5.717], [3.593, 4.176, 9.968], [2.364, 9.515, 6.242], [7.235, 5.285, 6.371], [5.453, 8.264, 13.554], [2.163, 3.414, 10.275], [0.619, 7.9, 9.717], [9.164, 3.213, 11.027], [7.023, 5.397, 11.697], [4.112, 3.984, 8.433], [5.928, 7.349, 8.381], [10.37, 1.303, 6.034], [6.535, 5.502, 10.168], [10.489, 2.876, 11.909], [1.483, 3.366, 7.726], [7.665, 9.659, 11.469], [4.931, 9.051, 10.783], [8.234, 4.329, 11.766], [3.26, 5.764, 10.236], [8.346, 4.826, 5.255], [8.662, 1.361, 21.092], [3.403, 5.261, 22.935], [10.402, 0.01, 22.932], [6.806, 1.027, 19.153], [6.901, 7.788, 22.745], [5.193, 3.807, 20.497], [10.388, 6.576, 19.115], [3.577, 7.839, 20.62], [1.459, 0.319, 17.198], [1.646, 1.437, 21.03], [0.814, 0.915, 14.475], [10.402, 3.787, 24.32], [0.319, 9.46, 19.708], [8.651, 2.493, 24.692], [4.261, 7.218, 15.749], [1.652, 1.124, 23.214], [7.034, 5.059, 15.241], [5.151, 7.746, 24.7], [3.403, 3.786, 24.317], [4.449, 4.554, 14.615], [5.154, 1.123, 23.214], [6.964, 6.405, 19.085], [1.667, 6.868, 21.01], [8.424, 9.674, 17.324], [3.401, 2.534, 22.731], [5.667, 6.366, 14.596], [5.085, 1.359, 21.078], [1.656, 4.933, 24.751], [3.402, 0.008, 22.929], [8.652, 6.379, 23.232], [1.651, 2.493, 24.685], [8.599, 3.846, 20.827], [1.651, 5.354, 19.362], [8.652, 10.19, 24.748], [10.403, 5.263, 22.939], [6.908, 7.672, 20.636], [10.401, 9.043, 24.327], [1.614, 0.359, 19.25], [9.627, 8.008, 11.926], [5.152, 2.492, 24.686], [10.395, 2.538, 22.733], [8.751, 5.21, 19.32], [5.153, 4.932, 24.75], [10.247, 7.855, 20.614], [10.393, 7.79, 22.746], [8.649, 7.747, 24.707], [8.812, 5.08, 17.216], [6.901, 2.536, 22.732], [8.669, 6.505, 21.106], [8.652, 1.126, 23.217], [6.913, 2.558, 20.527], [5.154, 6.375, 23.228], [6.904, 3.785, 24.32], [5.434, 8.933, 20.192], [3.065, 9.564, 19.819], [1.804, 4.04, 20.87], [4.947, 0.106, 19.144], [3.402, 9.041, 24.324], [6.904, 5.261, 22.937], [1.653, 10.188, 24.745], [10.37, 2.763, 20.621], [5.151, 10.188, 24.746], [1.649, 7.747, 24.699], [8.654, 4.934, 24.752], [3.579, 4.003, 16.443], [3.443, 2.781, 20.559], [6.902, 9.041, 24.326], [7.257, 3.752, 18.732], [1.652, 6.376, 23.228], [6.903, 0.008, 22.932], [3.4, 7.786, 22.743], [0.012, 4.122, 19.12], [0.842, 9.371, 13.944], [9.301, 9.36, 14.601], [7.396, 4.108, 16.767], [10.344, 1.481, 19.066], [0.951, 3.033, 16.401], [6.654, 10.362, 15.113], [0.877, 7.414, 14.877], [5.156, 6.575, 21.156], [1.616, 1.542, 15.923], [4.692, 9.479, 15.389], [5.384, 4.476, 17.152], [3.362, 2.055, 15.779], [5.152, 5.306, 19.094], [1.764, 8.001, 17.472], [2.255, 7.36, 15.992], [7.858, 2.574, 16.239], [2.309, 5.536, 16.36], [8.753, 0.137, 19.229], [8.42, 8.922, 20.326], [7.911, 9.265, 15.682], [3.412, 1.491, 19.002], [3.445, 6.542, 19.125], [7.092, 7.676, 15.603], [4.874, 9.978, 17.34], [3.085, 4.055, 18.542], [2.674, 9.145, 15.091]]}, "structure_after_r2SCAN": {"cell_angstrom": [10.5, 10.5, 30.0], "elements": "O Si Si Si O O O Si O O O Si Si O Si O Si Si Si O Si O O Si O O O Si Si O O O O O Si O O Si O O Si O O O O Si O O Si O O O O Si O Si O O O Si Si O O Si O O O O O O O O O O O O O O O Hf O O O Hf O O O Hf O O Hf O Hf O O O O Hf O O O Hf O O Hf O O Hf Hf Hf O O O Hf O Hf O O O O O Hf Hf Hf Hf O O O Hf Hf O O Hf O O O Hf Hf Hf O Hf O O O In O Mo O O O O O Mo In O O In O Mo O O In O Mo O O O O O O", "tags": "00111100000110111001000110100110001110100111110011010100111110001101111012212111111212121221211121122221122121122121221212122111122212221121222111111111111111111111111111", "positions_angstrom": [[3.377, 3.662, 5.925], [4.443, 4.417, 6.909], [7.127, 6.539, 9.052], [3.881, 1.233, 12.178], [7.457, 6.876, 12.215], [1.28, 6.493, 11.841], [4.053, 10.207, 8.374], [3.452, 9.07, 7.371], [10.32, 10.194, 5.738], [0.429, 7.787, 7.022], [9.6, 4.135, 7.236], [4.602, 8.767, 12.322], [4.949, 10.349, 9.749], [0.727, 4.237, 5.281], [4.538, 4.011, 12.866], [4.34, 1.056, 10.634], [0.689, 7.922, 11.333], [1.226, 7.245, 8.37], [0.24, 4.218, 8.355], [3.136, 4.895, 12.755], [5.361, 7.169, 6.853], [0.87, 9.965, 8.193], [9.397, 2.346, 5.248], [8.21, 8.082, 11.354], [0.767, 1.283, 10.006], [4.699, 8.564, 6.466], [8.256, 1.834, 10.84], [9.644, 3.925, 5.649], [10.428, 0.563, 8.868], [3.64, 7.466, 12.32], [9.109, 10.343, 9.439], [4.219, 6.012, 6.786], [7.773, 5.666, 7.881], [6.551, 6.678, 5.861], [1.354, 2.329, 11.085], [4.652, 3.728, 11.127], [9.871, 3.774, 9.656], [0.819, 9.331, 6.693], [4.582, 2.362, 13.12], [2.749, 7.837, 8.208], [1.814, 3.294, 6.128], [8.111, 7.569, 9.81], [2.318, 1.605, 12.132], [4.113, 10.258, 12.877], [5.926, 5.054, 12.739], [2.847, 6.152, 11.789], [6.019, 4.172, 6.516], [0.948, 5.666, 8.466], [7.863, 0.32, 10.336], [6.496, 0.277, 9.458], [9.992, 1.498, 7.615], [1.478, 9.153, 11.987], [1.41, 1.772, 5.717], [3.624, 4.195, 9.976], [2.364, 9.515, 6.242], [7.235, 5.285, 6.371], [5.647, 8.323, 13.502], [2.18, 3.457, 10.268], [0.644, 7.882, 9.733], [9.21, 3.166, 11.02], [7.104, 5.364, 11.656], [4.112, 3.984, 8.433], [5.928, 7.349, 8.381], [10.37, 1.303, 6.034], [6.563, 5.502, 10.158], [10.538, 2.854, 11.899], [1.483, 3.366, 7.726], [7.7, 9.632, 11.478], [4.979, 9.034, 10.749], [8.3, 4.302, 11.738], [3.324, 5.784, 10.275], [8.346, 4.826, 5.255], [9.248, 1.055, 21.01], [3.993, 4.94, 22.84], [10.992, -0.311, 22.837], [7.397, 0.738, 19.083], [7.492, 7.467, 22.65], [5.783, 3.492, 20.432], [10.964, 6.31, 18.972], [4.17, 7.536, 20.541], [1.946, 0.16, 17.143], [2.241, 1.134, 20.94], [1.468, 0.794, 14.443], [10.993, 3.466, 24.226], [0.894, 9.196, 19.739], [9.241, 2.172, 24.597], [4.703, 7.083, 15.762], [2.242, 0.802, 23.12], [7.352, 4.993, 15.171], [5.742, 7.424, 24.606], [3.993, 3.464, 24.223], [4.657, 4.475, 14.609], [5.744, 0.801, 23.12], [7.541, 6.113, 18.967], [2.245, 6.55, 20.9], [8.921, 9.476, 17.235], [3.991, 2.213, 22.637], [6.046, 6.325, 14.517], [5.668, 1.044, 20.986], [2.246, 4.612, 24.657], [3.992, -0.314, 22.834], [9.242, 6.058, 23.137], [2.242, 2.172, 24.591], [9.172, 3.539, 20.67], [2.226, 5.083, 19.229], [9.243, 9.868, 24.654], [10.993, 4.942, 22.844], [7.499, 7.353, 20.54], [10.992, 8.721, 24.233], [2.208, 0.039, 19.191], [9.689, 7.997, 11.904], [5.743, 2.171, 24.592], [10.985, 2.217, 22.639], [9.333, 4.911, 19.157], [5.743, 4.611, 24.656], [10.833, 7.527, 20.522], [10.984, 7.468, 22.651], [9.24, 7.425, 24.612], [9.304, 4.837, 17.042], [7.491, 2.215, 22.638], [9.259, 6.178, 20.994], [9.242, 0.805, 23.123], [7.497, 2.267, 20.431], [5.745, 6.053, 23.134], [7.494, 3.464, 24.225], [6.02, 8.608, 20.112], [3.667, 9.289, 19.808], [2.35, 3.739, 20.762], [5.538, -0.186, 19.121], [3.993, 8.72, 24.229], [7.495, 4.94, 22.842], [2.244, 9.867, 24.651], [10.972, 2.492, 20.523], [5.742, 9.867, 24.652], [2.24, 7.425, 24.604], [9.244, 4.613, 24.658], [3.984, 3.791, 16.439], [4.007, 2.49, 20.465], [7.493, 8.719, 24.232], [7.794, 3.478, 18.575], [2.243, 6.054, 23.134], [7.494, -0.313, 22.837], [3.99, 7.465, 22.649], [0.589, 3.84, 18.985], [1.377, 9.207, 14.008], [9.807, 9.295, 14.543], [7.826, 3.939, 16.622], [10.938, 1.196, 18.996], [1.875, 2.969, 16.297], [7.17, 10.328, 15.037], [1.416, 7.279, 15.031], [5.748, 6.251, 21.062], [2.309, 1.33, 15.885], [5.174, 9.474, 15.34], [5.845, 4.208, 17.076], [4.078, 1.72, 15.823], [5.733, 5.005, 19.039], [2.382, 8.049, 17.569], [2.786, 7.23, 16.151], [8.228, 2.456, 15.94], [2.776, 5.455, 16.74], [9.346, -0.154, 19.184], [9.002, 8.59, 20.196], [8.388, 9.18, 15.582], [3.988, 1.183, 18.919], [4.04, 6.267, 19.039], [7.504, 7.626, 15.38], [5.492, 9.69, 17.306], [3.69, 3.731, 18.551], [3.16, 9.062, 15.146]]}, "run_times": ["melt and quench of 2 cells with the learned potential PET-MAD, 64 runs (170 atoms): 1,964 to 9,350 s each on 4 vCPUs (AMD EPYC, Intel Xeon).", "r²SCAN relaxation, 128 runs (170 atoms): 116 to 1,309 s each on 16 vCPUs (AMD EPYC, Intel Xeon).", "HSE06 single point, 4 runs (170 atoms): 805 to 995 s each on 16 vCPUs (Intel Xeon)."]}